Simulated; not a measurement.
{"formula": "V7(PO4)6", "space_group": "P-1", "property": "band gap", "method": {"name": "HSE06, without phonons or spin–orbit coupling", "program": "dft", "known_error": "In our tests on seven magnetic oxides of Ti or V, HSE06's gap was 0.9 to 2.2 eV wider than the measured one."}, "notes": ["Whether the gap is direct is judged in the zone of the magnetic cell, which is twice as large as the crystal's primitive cell and folds its bands.", "HSE06 can hold up moments and open a false gap in a compound that is really a metal, as many with one d electron or a mixed valence are.", "The remaining notes are on the crystal's structure and ground state.", "r²SCAN+U can choose the wrong magnetic order, or give one to a crystal that really has none."], "structure": {"cell": {"a": 6.398, "b": 8.084, "c": 9.267, "alpha": 106, "beta": 108.43, "gamma": 101.95}, "sites": [["V", "1a", 0, 0, 0], ["V", "2i", 0.0454, 0.7127, 0.5205], ["V", "2i", 0.2746, 0.8107, 0.2829], ["V", "2i", 0.3908, 0.4646, 0.1172], ["P", "2i", 0.0956, 0.593, 0.8367], ["P", "2i", 0.2254, 0.142, 0.7686], ["P", "2i", 0.3982, 0.2418, 0.3725], ["O", "2i", 0.0149, 0.1781, 0.6586], ["O", "2i", 0.0684, 0.5464, 0.6556], ["O", "2i", 0.1309, 0.7868, 0.929], ["O", "2i", 0.1231, 0.5327, 0.1644], ["O", "2i", 0.2088, 0.945, 0.7051], ["O", "2i", 0.2262, 0.1985, 0.9437], ["O", "2i", 0.2471, 0.2862, 0.4659], ["O", "2i", 0.2737, 0.05, 0.2389], ["O", "2i", 0.3057, 0.5335, 0.9167], ["O", "2i", 0.3664, 0.7514, 0.5027], ["O", "2i", 0.4534, 0.2615, 0.773], ["O", "2i", 0.4506, 0.3739, 0.2893]], "relaxed_in": "r²SCAN+U (U = 1 eV on V)", "starting_structure": "a calculated one from the Materials Project"}, "values": {"band_gap_eV": 1.29, "gap_type": "direct", "least_direct_gap_eV": 1.29, "sizes_of_the_largest_moments_within_atomic_spheres_μB": {"V": 2.27}}, "ground_state": {"method": "r²SCAN+U", "program": "dft", "energy_above_hull_meV_per_atom": 11, "band_gap_eV": 0.29, "magnetic_order": "antiferromagnetic"}, "run_times": {"this_property": ["HSE06 single point with band energies, 2 runs (74 atoms, 6 k-points, spin-polarised): 2.5 min (bands at 6 k-points) and 2.5 min (bands at 7 k-points) on 32 vCPUs (AMD EPYC)."]}}